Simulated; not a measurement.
{"formula": "Ba2EuPaO6", "space_group": "P2_1/c", "property": "relaxed structure and formation energy", "method": {"name": "r²SCAN", "program": "dft", "known_error": "On compounds of Pa to Cm in our tests, with or without rVV10, it missed over 50 measured formation enthalpies by 0.07 to 0.08 eV per atom and 147 volumes by 2.2% on average. Its competing phases and elements may have used any of our builds. Put on one zero, their energies agreed within 0.13 meV per atom in nine of ten, but about one magnetic run in fifty ended in another state."}, "notes": ["A learned potential took the relaxation's first steps, and DFT finished it. No distortion of lower symmetry was looked for, except any that an order of spins or orbitals brings, so the crystal may be unstable against one.", "The values with spin–orbit coupling rest on a further run, with no atom moved and the spins started along c. All the others leave it out. With Pa to Cm we haven't tested the coupling's effect on the formation energy against measurement, and it can differ much between functionals and between programs.", "The hull is built from a list of measured and predicted phases of these elements, in the same method. Most of those were relaxed by a learned potential and then loosely by DFT, which in a few left the potential's cell as it was.", "In our tests the cohesive energies of Th to Cm missed by up to 1 eV per atom.", "A label such as O1 counts that element's sites, in the structure's order.", "Through its 9 O, Ba shares faces with 1 Eu and 1 Pa, edges with 6 Ba, 3 Eu and 3 Pa, and corners with 6 Ba. Through its 6 O, Eu shares faces with 2 Ba, edges with 6 Ba, and corners with 6 Pa. Through its 6 O, Pa shares faces with 2 Ba, edges with 6 Ba, and corners with 6 Eu.", "Few compounds of Pa have been made, so a missing competing phase is likelier than usual.", "r²SCAN puts Eu's filled 4f levels too high, which narrows the gap of a compound of divalent Eu or closes it, and its volume can be 5% too small. It also binds trivalent Eu too weakly, by about 0.6 eV for each Eu atom beyond its usual error, in our test against measurement.", "Protactinium has no stable isotope, so this crystal is radioactive.", "Beside the open 4f shell of trivalent Ce, Eu or Yb, the gap in r²SCAN usually opens at the 4f levels, and was 4 to 8 times too narrow in our tests on five oxides.", "r²SCAN can choose the wrong magnetic order, or give one to a crystal that really has none."], "caution": "Some of these results are doubtful; see the notes after them.", "structure": {"cell": {"a": 6.251, "b": 6.23, "c": 10.768, "beta": 125.3}, "sites": [["Ba", "4e", 0.257, 0.0228, 0.75], ["Eu", "2a", 0, 0, 0], ["Pa", "2d", 0.5, 0, 0.5], ["O", "4e", 0.1789, 0.0219, 0.2584], ["O", "4e", 0.2715, 0.7154, 0.0401], ["O", "4e", 0.3322, 0.2291, 0.0461]], "relaxed_in": "r²SCAN", "before_relaxation": {"source": "a guess, made by putting other elements into another crystal's structure, and relaxing or resizing it with learned potentials", "space_group": "P2_1/c", "cell": {"a": 6.227, "b": 6.241, "c": 10.766, "beta": 125.22}, "sites": [["Ba", "4e", 0.2565, 0.0212, 0.7495], ["Eu", "2a", 0, 0, 0], ["Pa", "2d", 0.5, 0, 0.5], ["O", "4e", 0.18, 0.0179, 0.2581], ["O", "4e", 0.2698, 0.714, 0.0407], ["O", "4e", 0.3304, 0.2286, 0.0437]]}}, "values": {"formation_energy_eV_per_atom": -3.447, "energy_above_hull_meV_per_atom": 0, "cohesive_energy_eV_per_atom": 6.42, "band_gap_eV": 0.58, "gap_is_direct": false, "least_direct_gap_eV": 0.65, "density_g_per_cm3": 7.31, "volume_Å3_per_atom": 17.11, "magnetic_order": "ferromagnetic", "kind_of_order_is_decided_in_this_method": false, "net_moment_μB_per_formula_unit": 6.0, "formation_energy_with_spin_orbit_eV_per_atom": -3.467, "band_gap_with_spin_orbit_eV": 0.52, "dimensions_of_bonding": 3, "is_polar": false, "nearest_neighbours_Å": {"Pa–O": 2.18, "Eu–O": 2.32, "Ba–O": 2.69}, "neighbours": {"Ba": "9 O at 2.69 to 3.44 Å [3 more O at 3.59 to 3.67 Å]", "Eu": "6 O (4 at 2.32 and 2 at 2.33 Å) [EuO₆ octahedron]", "Pa": "6 O (2 at 2.18 and 4 at 2.19 Å) [PaO₆ octahedron]", "O1": "1 Pa at 2.19 Å, 1 Eu at 2.33 Å and 3 Ba (1 at 2.69, 1 at 2.89 and 1 at 3.44 Å)", "O2": "1 Pa at 2.18 Å, 1 Eu at 2.32 Å and 3 Ba (1 at 2.75, 1 at 2.96 and 1 at 3.19 Å)", "O3": "1 Pa at 2.19 Å, 1 Eu at 2.32 Å and 3 Ba (1 at 2.71, 1 at 2.94 and 1 at 3.21 Å)"}, "shortest_distances_of_other_pairs_Å": {"Ba–Eu": 3.7, "Ba–Pa": 3.7}, "lowest_mixture_of_other_formulas": [{"formula": "Ba4Pa2O9", "space_group": "P2_1/c", "share_of_atoms": 0.75, "formation_energy_eV_per_atom": -3.489, "structure_is_by_analogy": true}, {"formula": "Eu2O3", "space_group": "Ia-3", "share_of_atoms": 0.25, "formation_energy_eV_per_atom": -3.137}], "energy_above_that_mixture_meV_per_atom": -47}, "notes_on_the_results": {"notes": ["The formation energy is relative to bcc Ba, distorted bcc Eu (antiferromagnetic in r²SCAN), tetragonal Pa and O₂ molecules.", "Learned potentials relaxed some other structures of this formula and put them higher, and DFT didn't calculate them, so one may still be lower. The nearest is in space group Fm-3m, and is estimated to lie about 50 meV per atom higher.", "The relaxed crystal is itself among the listed phases, one built by analogy with a form of Ba₂SrUO₆.", "Its Eu has a moment of about 6 μB, which marks it as trivalent, or nearly so. The real trivalent ion has no moment in its ground state, since its orbital moment, which is left out here, cancels its spin. r²SCAN also puts its one empty majority-spin 4f level at or just above the Fermi level, which closes any real gap or makes it far too narrow.", "The magnetic order is undecided, since the lowest states are too close to rank with confidence.", "The gap depends on the order: in r²SCAN and on the same k-points, another state, with opposed spins and no net moment, has a gap that is 0.08 eV wider.", "The band gap is indirect, from Γ to the zone-boundary point k = (0.5, 0, 0). Both edges of the gap belong to the majority spin. The least direct gap within one spin lies at Γ. Here k is in the reciprocal axes of the conventional cell.", "Spin–orbit coupling changes the gap by at most a third, and on average narrows the direct gaps by under a third of the least one, so the bands are taken not to be inverted by it."]}, "run_times": {"relaxation_and_ground_state": ["The learned potential PET-OMat, first guess at the structure, which DFT may not use (20 atoms): 11 s on 4 vCPUs (AMD EPYC).", "r²SCAN single point, 4 runs (20 atoms, spin-polarised): from 32 s (36 k-points) to 47 s (32 k-points, light settings) on 4 vCPUs, summing to 2.7 min.", "r²SCAN single point, 12 runs (spin-polarised): from 19 s (20 atoms, 36 k-points, light settings) to 89 s (40 atoms, 60 k-points) on 16 vCPUs (Intel Xeon), summing to 8.8 min.", "r²SCAN relaxation (20 atoms, 60 k-points, spin-polarised, 5 steps): 18 s on 16 vCPUs (AMD EPYC).", "r²SCAN single point with band energies, 4 runs (20 atoms, spin-polarised): from 20 s (36 k-points, bands at 14 k-points) to 55 s (120 k-points, bands at 141 k-points) on 16 vCPUs (Intel Xeon), summing to 2.5 min.", "r²SCAN+SOC single point with band energies, 2 runs (20 atoms, 36 k-points): 64 s (bands at 14 k-points) and 74 s (with a search for the band edges over many further k-points) on 16 vCPUs (Intel Xeon).", "Together these used 3.9 vCPU-hours."]}}